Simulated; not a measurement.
{"formula": "CsKAuH3", "space_group": "P6_3/mmc", "property": "orbital make-up of the electronic states", "method": {"name": "r²SCAN, with Löwdin's projections of the states", "program": "our DFT code", "known_error": "In our tests on 61 crystals, our DFT code and VASP agreed within 0.05 eV on a centre and 1 point on a share nine times in ten, but another choice of orbitals often changes a share by 10 to 60% of itself, and typically moves a centre by 0.1 eV, or by 0.3 for an early metal's d and 0.7 for a metal's p."}, "notes": ["Our DFT code projects the states on free atoms' orbitals, made orthogonal by Löwdin's method, and our own script averages over energy, so counts and shares are approximate.", "A shell's centre is the mean energy of the middle 80% of its filled states, over all its element's atoms, and its marks are the means around their 10% and 90% points. Its count includes its share of the bonds, so a formally empty shell has one too.", "Energies are from the valence-band top, and states are counted down to −12 eV, or −17 for Cs 5p and K 3p. A shell may have gaps between its marks, so its centre is a mean and needn't be a level. Weight in a distant band can pull a mark far out, and the centre too.", "The shares of the highest filled and the lowest empty state are means over any states that are degenerate with them. Those within 0.3 eV can differ, since a flatter band nearby can outweigh that state.", "The empty d shell of Cs isn't projected on, so the other atoms' shares take in part of that weight.", "These states are calculated without spin–orbit coupling, which would split Au 5d and Cs 5p.", "The remaining notes are on the crystal's structure and ground state.", "The gap in r²SCAN is typically 20 to 30% too narrow, by our tests."], "caution": "Some of these results are doubtful; see the notes after them.", "structure": {"cell": {"a": 6.621, "c": 7.14}, "sites": [["Cs", "2c", "1/3", "2/3", 0.25], ["K", "2a", 0, 0, 0], ["Au", "2d", "1/3", "2/3", 0.75], ["H", "6h", 0.8174, 0.6348, 0.25]], "relaxed_in": "r²SCAN", "starting_structure": "a calculated one from the Alexandria database"}, "values": {"filled_shells": {"Cs 5p": {"electrons_per_atom": 6.0, "centre_eV": -8.34, "lower_mark_eV": -8.5, "upper_mark_eV": -8.0}, "K 3p": {"electrons_per_atom": 6.0, "centre_eV": -14.12, "lower_mark_eV": -14.3, "upper_mark_eV": -14.0}, "Au 5d": {"electrons_per_atom": 9.8, "centre_eV": -3.08, "lower_mark_eV": -4.6, "upper_mark_eV": -1.0}, "H 1s": {"electrons_per_atom": 1.5, "centre_eV": -2.67, "lower_mark_eV": -5.2, "upper_mark_eV": -0.2}}, "shares_within_0.3_eV_of_the_valence_band_top_percent": {"H 1s": 57, "Au 5d": 32, "the rest": 11}, "shares_within_0.3_eV_of_the_conduction_band_bottom_percent": {"H 1s": 6, "Au 5d": 1, "the rest": 92}, "shares_of_the_highest_filled_state_percent": {"H 1s": 62, "Au 5d": 32, "the rest": 7}, "shares_of_the_lowest_empty_state_percent": {"H 1s": 1, "the rest": 99}}, "ground_state": {"method": "r²SCAN", "program": "our DFT code", "energy_above_hull_meV_per_atom": 45, "magnetic_order": "none"}, "notes_on_the_results": {"notes": ["The highest energy at which Cs 5p holds most of the states is −8.23 eV, and the next band begins 2.60 eV above that. The highest energy at which K 3p holds most of the states is −13.93 eV, and the next band begins 5.40 eV above that.", "The rest of the states lies in shells that aren't named, such as most elements' outer s, or in no orbital, as between the atoms. At the conduction-band bottom it is so large that the named shells are a poor description. Most metals' empty p shells aren't projected on, so their neighbours' counts and shares take in part of that weight."]}, "run_times": {"this_property": ["Our DFT code, r²SCAN single point with density of states (12 atoms, 100 k-points, 800-point k-mesh for the density of states): 5 s on 16 vCPUs (AMD EPYC)."]}}